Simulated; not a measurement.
{"formula": "BiGa2SbO8", "space_group": "Cmmm", "property": "band gap", "method": {"name": "HSE06, without phonons or spin–orbit coupling, but for the values that name the coupling", "program": "dft", "known_error": "In our tests on 31 oxides and halides of Zn, Cd, Ga, In, Ge, Sn or Sb, HSE06's gap was nearly always narrower than the measured one, by 0.55 eV on average."}, "notes": ["The change that spin–orbit coupling makes to the gap is from HSE06 made self-consistent with it."], "structure": {"cell": {"a": 6.463, "b": 6.634, "c": 6.288}, "sites": [["Bi", "2a", 0, 0, 0], ["Ga", "4l", 0, 0.5, 0.2572], ["Sb", "2d", 0, 0, 0.5], ["O", "4g", 0.3171, 0, 0], ["O", "4h", 0.305, 0, 0.5], ["O", "8n", 0, 0.1999, 0.2624]], "relaxed_in": "r²SCAN", "starting_structure": "a calculated one from the Alexandria database"}, "values": {"band_gap_eV": 1.64, "gap_type": "direct", "valence_top_at": "Γ", "conduction_bottom_at": "Γ", "least_direct_gap_eV": 1.64, "band_gap_with_spin_orbit_eV": 1.68, "least_direct_gap_with_spin_orbit_eV": 1.68}, "ground_state": {"method": "r²SCAN", "program": "dft", "energy_above_hull_meV_per_atom": 60, "band_gap_eV": 0.58, "band_gap_with_spin_orbit_eV": 0.62, "magnetic_order": "none"}, "notes_on_the_results": {"notes": ["The coupling changes the ground state's gap by at most a third, and on average narrows its direct gaps by under a third of the least one, so the bands are taken not to be inverted by it."]}, "run_times": {"this_property": ["HSE06 single point with band energies (12 atoms, 108 k-points, bands at 2 k-points): 17 s on 16 vCPUs (AMD EPYC).", "HSE06+SOC single point (12 atoms, 108 k-points): 73 s on 16 vCPUs (AMD EPYC).", "Together these used 24 vCPU-minutes."]}}